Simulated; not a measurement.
{"title": "Electromigration: the electrons' wind on dissolved Mg as it jumps into a vacancy of Ir", "method": "Plane-wave PAW DFT, at 570 eV with a Fermi–Dirac smearing of 0.1 eV and no spin–orbit coupling, in a cell of 64 sites at the cold lattice. r²SCAN relaxed this named jump's ends, from shaken starts, and its path, by a nudged elastic band of five images, and searched its start and top for lower electronic states. Other routes through the crystal weren't searched here. On a spline through that band, and with no further relaxation, 9 images (half of them by symmetry) gave self-consistent Hamiltonians on 5×5×5 k-points, which the program projected on s, p and d orbitals on 2×2×2. The highest energy is that of a parabola through the top three. The wind is from our own script, and not from that program. It sets each Hamiltonian into the infinite crystal, solves for the scattered waves at the Fermi level (broadened by 0.06 eV) to all orders, fills them as a current would with one relaxation time for all, and sums their work on the atom and its yielding neighbours. Between images it interpolates the Hamiltonians by a cubic, and takes more points of that wherever the force peaks. PBEsol, RPBE and LAK take the same path, scaled to each one's own volume of the crystal, and start from the same spin state. This is a jump in the bulk, whereas atoms in a thin line mostly move along its boundaries and faces. LAK's energies aren't given.", "our tests": "From cells of 64 sites to ones of 108 or 125, r²SCAN's K changed by 1 to 11% for the own atoms of Al, Cu and Mo, by 9 µΩ·cm (over half of a value near zero) for Rh's, and by 40% for Ni in NiAl. From about 100 sites to twice as many, it changed by 7% for that jump and by 4% for one of Al in CuAl2. Twice as many images changed it by 2% or less for Mn in Cu and Nb in Al3Nb, by 3 and 12 µΩ·cm (17% and nearly all, of values near zero) for Ir in IrAl and Rh in RhSi, and by 6 to 48% for Co in Cu, Rh, Ir, W and Co2Si, whose electronic state seems to switch on the way. A band of 11 images changed it by at most 5% in five crooked jumps, and twice the broadening raised Mo's by 11%. On unrelaxed jumps in PBEsol, a rough second route through the program's own linear response gave the force at the top within about 15% in Cu and Al and 35% in Mo. The single relaxation time is untested, and matters most where electrons and holes nearly cancel.", "lab check": "This method missed its lab check. Against 14 firmly measured effective charges times resistivities, nearly all in noble or simple metals, the main method had the wrong sign in 1 (sodium, whose cold cell distorted), and erred by a factor of 1.7 on average, with a wrong sign counted as tenfold. Against 14 less certain ones it had the wrong sign in 4, and the factor was 3.3. In transition metals its sign was wrong in 3 of 4. Most measurements include the direct force, and laboratories differ severalfold. We found none for Ru, Mo, Rh, Ir, W or a compound.", "host": {"formula": "Ir", "structure": "fcc", "space group": "Fm-3m (225)", "a, b and c in r²SCAN, Å": [3.846, 3.846, 3.846]}, "jump": {"sites": "from the Ir site to another", "length, Å": 2.72, "in units of a, b and c": [0.0, 0.5, 0.5]}, "result": {"about": "K is the current's work over the whole jump, divided by the jump's length, the charge e and the current density. It's negative where the atom is pushed along the electrons' flow, towards the anode, and K over the metal's resistivity is the wind's part of this jump's effective charge Z*. The field's direct force isn't in it. An element's measured Z* combines all the jumps that carry it through the crystal, and a solute's also has the flow of vacancies around it.", "the wind's coefficient K, in µΩ·cm, for a current along the jump": {"r²SCAN": 28, "PBEsol": 28, "RPBE": 29, "LAK": 27}, "K with the Fermi level 0.05 eV lower and higher, in r²SCAN": [29, 27], "direction": "As calculated, with the current along the jump, the wind pushes it against the electrons' flow in each method, and their range is 7% of their mean. K's real sign may be the opposite, since this method often had the wrong sign against the few, uncertain measurements in transition metals.", "the size of its mean force at 10 MA/cm², in r²SCAN, eV/µm": 0.028, "the highest energy over the start, with no current, eV": {"r²SCAN": 0.69, "PBEsol": 0.73, "RPBE": 0.67}, "rates": {"about": "The common logarithm of (kT/h) exp(−E/kT), per second, for this jump once the vacancy is there, with the highest energy as E. The prefactor is assumed, so it may be a power of ten or two off. In our tests, larger cells changed such barriers by up to 7%, or by up to about 2.5 powers of ten at 105 °C.", "105 °C": {"r²SCAN": 3.7, "PBEsol": 3.2, "RPBE": 4.0}, "400 °C": {"r²SCAN": 8.0, "PBEsol": 7.7, "RPBE": 8.1}}}, "along the path, in r²SCAN": {"the atom's progress along the jump at each image, Å": [0.17, 0.46, 0.75, 1.06, 1.36, 1.66, 1.97, 2.26, 2.55], "energy at each image, eV": [0.0, 0.12, 0.37, 0.6, 0.69, 0.6, 0.37, 0.12, 0.0], "K in each stretch between images, µΩ·cm": [74, 43, 15, 0, 0, 15, 43, 74], "its nearest atoms in r²SCAN, Å": {"at the start": ["4 Ir at 2.70", "2 Ir at 2.73", "4 Ir at 2.81", "1 Ir at 2.87"], "at the top": ["4 Ir at 2.50", "4 Ir at 3.00"]}, "the whole defect's resistivity, µΩ·cm per at.%": {"by our script, with Ziman's formula, along the jump": {"at the start": 6.22, "at the middle image": 6.47}}}, "series": ["The electrons' wind on dissolved Mg in conductors for wiring", "The electrons' wind on atoms that jump 2.72 Å into a vacancy of Ir"], "structures, in r²SCAN": {"crystal": {"primitive vectors, Å": [[0.0, 1.9228, 1.9228], [1.9228, 0.0, 1.9228], [1.9228, 1.9228, 0.0]], "atoms, Å": ["Ir 0 0 0"], "supercell, in primitive vectors": [[4, 0, 0], [0, 4, 0], [0, 0, 4]]}, "the jump's two sites, Å": [[0.0, 0.0, 0.0], [0.0, 1.9228, 1.9228]], "the atom and its nearest at the start, from its first site": ["Mg 0 0.122 0.123", "Ir -1.982 -0.003 1.945", "Ir 1.982 1.946 -0.002", "Ir 1.983 -0.003 1.945", "Ir -1.983 1.945 -0.002", "Ir 0 -1.91 1.939", "Ir 0 1.938 -1.909", "Ir 1.927 -1.924 0.002", "Ir -1.927 -1.924 0.001", "Ir -1.927 0.001 -1.924", "Ir 1.927 0.001 -1.924", "Ir 0 -1.908 -1.908", "Ir 0 0.014 3.808", "Ir 0.001 3.809 0.013", "Ir 3.837 -0.001 -0.001", "Ir -3.837 -0.001 -0.001", "Ir 0 -3.823 -0.003", "Ir 0 -0.003 -3.823"], "the atom and its nearest at the top, from its first site": ["Mg 0 0.961 0.961", "Ir 2.072 1.955 -0.031", "Ir -2.072 -0.032 1.954", "Ir 2.072 -0.032 1.955", "Ir -2.073 1.954 -0.032", "Ir 0 1.912 -1.881", "Ir -0.001 0.011 3.803", "Ir 0 -1.882 1.912", "Ir 0 3.804 0.01", "Ir -1.904 3.814 1.919", "Ir 1.904 -1.891 0.004", "Ir -1.904 -1.891 0.003", "Ir -1.904 0.003 -1.891", "Ir 1.904 3.814 1.919", "Ir 1.904 1.919 3.814", "Ir -1.904 1.919 3.814", "Ir 1.904 0.004 -1.891", "Ir 0 3.816 3.815", "Ir 0 -1.893 -1.893"]}, "run_times": ["r²SCAN relaxation of the perfect crystal (1 atoms): 4 s on 8 vCPUs (AMD EPYC).", "r²SCAN relaxations and nudged elastic band in the DFT code (63 atoms): 9,551 s on 16 vCPUs (Intel Xeon Platinum 8259CL).", "r²SCAN single points along a jump, with their models in local orbitals, in the DFT code (63 atoms): 1,069 s on 16 vCPUs (Intel Xeon).", "PBEsol stresses of the perfect crystal, for its volume, in the DFT code (1 atoms): 7 s on 8 vCPUs (AMD EPYC).", "PBEsol single points along a jump, with their models in local orbitals, in the DFT code (63 atoms): 420 s on 16 vCPUs (AMD EPYC 9R45).", "RPBE stresses of the perfect crystal, for its volume, in the DFT code (1 atoms): 7 s on 8 vCPUs (AMD EPYC).", "RPBE single points along a jump, with their models in local orbitals, in the DFT code (63 atoms): 980 s on 16 vCPUs (Intel Xeon).", "LAK stresses of the perfect crystal, for its volume, in the DFT code (1 atoms): 8 s on 8 vCPUs (AMD EPYC).", "LAK single points along a jump, with their models in local orbitals, in the DFT code (63 atoms): 1,895 s on 16 vCPUs (Intel Xeon Platinum 8375C).", "r²SCAN residual resistivity in the DFT code (63 atoms): 197 s on 16 vCPUs (Intel Xeon 6975P-C)."]}